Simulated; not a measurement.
{"formula": "YBO2Se", "space_group": "Cmc2_1", "property": "effective masses", "method": {"name": "r²SCAN without spin–orbit coupling or phonons, as the bare bands' conductivity masses, averaged over each edge's carriers at 300 K", "program": "The DFT code and BoltzTraP2 26.3.1", "known_error": "In our tests against HSE06 with spin–orbit coupling, r²SCAN's mean masses were 8% off for the electrons of 12 semiconductors and 13% off for the holes of nine, which were mostly too light."}, "notes": ["A carrier's mass is the harmonic mean over directions.", "The distance to the next band is the least at one k-point, among the states within 0.1 eV of the edge.", "Values are capped at 50 mₑ. A heavier mass is only rough, and the interpolation's noise can make it far too light.", "Coordinates of k are in the reciprocal axes of the conventional cell.", "The remaining notes are on the crystal's structure and ground state.", "The gap in r²SCAN is typically 20 to 30% too narrow, by our tests."], "values": {"electron_mass_mₑ": 1.3, "electron_masses_by_direction_mₑ": {"along a": 0.9, "along c": 1.5, "along b": 1.6}, "electron_density_of_states_mass_mₑ": 2.2, "effective_density_of_conduction_states_at_300_K_per_cm3": 8.4e+19, "conduction_bottom_at": "zone-boundary point k = (0, 0, 0.5)", "distance_to_the_next_conduction_band_eV": 0.0, "hole_mass_mₑ": 0.81, "hole_masses_by_direction_mₑ": {"along c": 0.41, "along a": 0.79, "along b": "over 50"}, "hole_density_of_states_mass_mₑ": 1.9, "effective_density_of_valence_states_at_300_K_per_cm3": 6.5e+19, "valence_top_at": "Γ", "distance_to_the_next_valence_band_eV": 0.32}, "structure": {"cell": {"a": 5.636, "b": 16.49, "c": 4.18}, "sites": [["Y", "4a", 0, 0.1805, 0], ["B", "4a", 0, 0.0403, 0.4118], ["O", "4a", 0, 0.0315, 0.0808], ["O", "4a", 0, 0.116, 0.5155], ["Se", "4a", 0, 0.3101, 0.5077]], "relaxed_in": "r²SCAN", "starting_structure": "a calculated one from the Open Quantum Materials Database"}, "ground_state": {"method": "r²SCAN", "program": "dft", "energy_above_hull_meV_per_atom": 0, "magnetic_order": "none"}, "notes_on_the_results": {"notes": ["Two bands meet at the conduction bottom.", "Holes, whose edge lies at Γ: 0.41 mₑ along c, 0.79 along a and 880 along b, with a harmonic mean of 0.81. Their density-of-states mass, with all bands and valleys, is 1.88 mₑ. At the edge's own wavevector, the next band lies 0.41 eV lower. Among the states within 0.1 eV of the edge, that vertical distance falls to about 0.32 eV."]}, "run_times": {"this_property": ["r²SCAN single point with band energies (10 atoms, 48 k-points, bands at 56 k-points): 27 s on 4 vCPUs (AMD EPYC).", "r²SCAN single point with band energies, 5 runs (10 atoms, 48 k-points): from 8 s (bands at 221 k-points) to 22 s (bands at 192 k-points) on 16 vCPUs, summing to 63 s.", "BoltzTraP2, band interpolation and Boltzmann transport (10 atoms, 4 bands, 680 irreducible k-points): 18 s on 4 vCPUs (Intel Xeon).", "Together these used 20 vCPU-minutes."]}}